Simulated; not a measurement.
{"formula": "Na2Li2PaSe4", "space_group": "C2/m", "property": "magnetic ground state among collinear orders", "method": {"name": "r²SCAN", "program": "dft", "known_error": "On compounds of Ce, Yb and the actinides in our tests, it told rightly whether a magnet has a net moment or is an antiferromagnet in 29 of 41, and gave moments to 30 of 43 that have no magnetic order. Its competing phases and elements may have used any of our builds. Put on one zero, their energies agreed within 0.13 meV per atom in nine of ten, but about one magnetic run in fifty ended in another state."}, "notes": ["The moments are spins alone, and a site's is that within a sphere whose radius is about 0.4 of its atom's shortest bond.", "The values with spin–orbit coupling rest on a further run, with no atom moved and the spins started along c. All the others leave it out.", "Few compounds of Pa have been made, so a missing competing phase is likelier than usual.", "A partly filled 5f shell has several states in r²SCAN, and a calculation can end in one that is up to 0.1 eV per atom above the lowest, with another gap and another ranking of the magnetic orders.", "The moments on protactinium are the spins alone, without the orbital moment, which opposes the spin and is usually as large or larger. The real moments on protactinium, and their order, may be quite different, or they may vanish.", "r²SCAN puts the filled 5f levels of protactinium too high and the empty ones too low, so the real gap may be much wider than r²SCAN's.", "With spin–orbit coupling a gap in r²SCAN is usually too narrow, so it needn't be nearer the real one than the gap without."], "caution": "Some of these results are doubtful; see the notes after them.", "values": {"magnetic_order": "ferromagnetic", "kind_of_order_is_decided_in_this_method": false, "net_moment_μB_per_formula_unit": 1.0, "magnetisation_T": 0.053, "site_moments_μB": {"Pa": 0.97}, "with_spin_orbit": {"sizes_of_spin_moments_μB": {"Pa": 0.89}, "net_spin_moment_μB_per_formula_unit": 0.93}, "without_it_on_the_same_k_points": {"sizes_of_spin_moments_μB": {"Pa": 0.97}, "net_spin_moment_μB_per_formula_unit": 1.0}, "list_of_orders": [{"order": "spins opposed in none of the Pa–Pa pairs at 4.14 Å, all at 7.81 Å and none at 7.97 Å", "energy_meV_per_magnetic_atom": -0.3}, {"order": "spins opposed in all of the Pa–Pa pairs at 4.14 Å, all at 7.81 Å and half at 7.97 Å", "energy_meV_per_magnetic_atom": -0.3}, {"order": "spins opposed in none of the Pa–Pa pairs at 4.14 Å, all at 7.81 Å and all at 7.97 Å", "energy_meV_per_magnetic_atom": -0.3}, {"order": "spins opposed in all of the Pa–Pa pairs at 4.14 Å, none at 7.81 Å and half at 7.97 Å", "energy_meV_per_magnetic_atom": -0.1}, {"order": "parallel spins", "energy_meV_per_magnetic_atom": 0}]}, "structure": {"cell": {"a": 15.439, "b": 4.185, "c": 7.779, "beta": 118.32}, "sites": [["Na", "4i", 0.1532, 0, 0.5416], ["Li", "4i", 0.32, 0, 0.0221], ["Pa", "2a", 0, 0, 0], ["Se", "4i", 0.2119, 0, 0.1926], ["Se", "4i", 0.4962, 0, 0.7433]], "relaxed_in": "r²SCAN", "starting_structure": "a calculated one from the Alexandria database"}, "ground_state": {"method": "r²SCAN", "program": "dft", "energy_above_hull_meV_per_atom": 58}, "notes_on_the_results": {"notes": ["By their coarse meshes of k-points, the list's energies can be several meV off.", "The lowest orders that were compared lie within 1 meV per magnetic atom of each other, so in this method the crystal would order only below about 10 K, if at all, unless other pairs of spins couple more strongly.", "The magnetic order is undecided, since the lowest states are too close to rank with confidence. One of them has opposed spins and no net moment, and the values are for another.", "No state is clearly lower than this one, of those found from seven collinear starts. The list's distances and energies, per Pa, are from rougher runs with fewer k-points, on the structure relaxed from parallel spins. With the two compared states relaxed and with the full k-points, the best other state lies 0.3 meV per Pa lower. That is so slight that parallel spins are shown by convention. In the rougher runs, an opposed order at −0.3 meV per Pa has a gap in r²SCAN that is 0.19 eV wider than parallel spins'. The list leaves out further states, from −0.1 up."]}}